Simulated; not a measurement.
{"formula": "AcH2F6", "space_group": "C2/m", "property": "orbital make-up of the electronic states", "method": {"name": "r²SCAN, with Löwdin's projections of the states", "program": "our DFT code", "known_error": "In our tests on 61 crystals, our DFT code and VASP agreed within 0.05 eV on a centre and 1 point on a share nine times in ten, but another choice of orbitals often changes a share by 10 to 60% of itself, and typically moves a centre by 0.1 eV, or by 0.3 for an early metal's d and 0.7 for a metal's p."}, "notes": ["Our DFT code projects the states on free atoms' orbitals, made orthogonal by Löwdin's method, and our own script averages over energy, so counts and shares are approximate.", "A shell's centre is the mean energy of the middle 80% of its filled states, over all its element's atoms, and its marks are the means around their 10% and 90% points. Its count includes its share of the bonds, so a formally empty shell has one too.", "What a shell has below the lowest energy that is counted, as in the 2s bands of N, O and F, is left out, so its count can be short.", "Energies are from the valence-band top, and states are counted down to −12 eV. A shell may have gaps between its marks, so its centre is a mean and needn't be a level. Weight in a distant band can pull a mark far out, and the centre too.", "The shares of the highest filled and the lowest empty state are means over any states that are degenerate with them. Those within 0.3 eV can differ, since a flatter band nearby can outweigh that state.", "The rest of the states lies in shells that aren't named, such as most elements' outer s, or in no orbital, as between the atoms. Most metals' empty p shells aren't projected on, so their neighbours' counts and shares take in part of that weight.", "The d shell of Ac is wide enough to take in part of the neighbours' states, so its weight in the filled states can be too high.", "The f shell of Ac is empty in the free atom, so its count is mixed in from other states, and its weight in the filled states depends much on the projection.", "The values leave out spin–orbit coupling.", "The remaining notes are on the crystal's structure and ground state.", "Where the moments lie on non-metals, the gap in r²SCAN can be far narrower than a hybrid functional's.", "r²SCAN can choose the wrong magnetic order, or give one to a crystal that really has none."], "caution": "The crystal's structure or ground state is in some doubt; see the notes after the results.", "values": {"filled_shells": {"Ac 6d": {"electrons_per_atom": 0.8, "centre_eV": -1.98, "lower_mark_eV": -4.2, "upper_mark_eV": -0.9}, "Ac 5f": {"electrons_per_atom": 0.3, "centre_eV": -1.49, "lower_mark_eV": -3.9, "upper_mark_eV": -0.6}, "H 1s": {"electrons_per_atom": 0.3, "centre_eV": -5.09, "lower_mark_eV": -5.4, "upper_mark_eV": -4.7}, "F 2p": {"electrons_per_atom": 5.5, "centre_eV": -1.42, "lower_mark_eV": -4.2, "upper_mark_eV": -0.4}}, "shares_within_0.3_eV_of_the_valence_band_top_percent": {"F 2p": 98, "the rest": 1}, "shares_within_0.3_eV_of_the_conduction_band_bottom_percent": {"F 2p": 99, "the rest": 1}, "shares_of_the_highest_filled_state_percent": {"F 2p": 97, "the rest": 2}, "shares_of_the_lowest_empty_state_percent": {"F 2p": 98, "H 1s": 1, "the rest": 1}, "other_spins_edge_below_the_valence_band_top_eV": 0.23, "other_spins_edge_above_the_conduction_band_bottom_eV": 6.38, "top_and_bottom_have_opposite_spins": false}, "structure": {"cell": {"a": 11.387, "b": 4.494, "c": 4.905, "beta": 115.19}, "sites": [["Ac", "2a", 0, 0, 0], ["H", "4i", 0.3201, 0, 0.1827], ["F", "4i", 0.0937, 0, 0.5803], ["F", "4i", 0.2463, 0, 0.2508], ["F", "4i", 0.413, 0, 0.0969]], "relaxed_in": "r²SCAN", "starting_structure": "a calculated one from the Alexandria database"}, "ground_state": {"method": "r²SCAN", "program": "our DFT code", "energy_above_hull_meV_per_atom": 88, "magnetic_order": "ferromagnetic", "kind_of_order_is_decided_in_this_method": false}, "notes_on_the_results": {"notes": ["The remaining notes are on the crystal's structure and ground state.", "The magnetic order is undecided, since the lowest states are too close to rank with confidence.", "The gap depends on the order: in r²SCAN and on the same k-points, another state, with opposed spins and no net moment, has a gap that is 0.14 eV wider."]}, "run_times": {"this_property": ["Our DFT code, r²SCAN single point with density of states (9 atoms, 6×6×6 k-mesh, 2,548-point k-mesh for the density of states, spin-polarised): 72 s on 16 vCPUs (Intel Xeon)."]}}